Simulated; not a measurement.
{"subject": "A step of wet etching: the Si–C bond of Si(OH)F₂–CH₂SiH₃, attacked in water by OH⁻, with 3 further water molecules", "context": "The cluster is a free molecule that stands for one site of SiC or SiCO, with no lattice to hold it. The etchant is met in TMAH, KOH and ammonia baths. Clusters and etchants are crossed systematically, so this needn't be a workable etch, and one step's rate isn't a film's etch rate.", "cluster_smiles": "O[Si:1](F)(F)[CH2:2][SiH3]", "etchant_smiles": "[OH-:3]", "numbered_atoms": "1 is the centre, 2 leaves it, and 3 or an atom like it attacks. Protons on N, O, S and halogens are free to move, so the names are of the starting forms.", "total_charge": -1, "method": {"search": "A learned potential (OrbMol-v2), with a correction for the solvent that we fitted to DFT, searched at random for the complexes, intermediates and saddles, with protons passing directly or by way of the other molecules. It kept only paths on which the named etchant breaks the named bond, though a water may bind the centre too, and which leave the cluster's other bonds whole. So an attack by another of the molecules, on another bond or on a capping group may be faster. Most of that search ran on a quicker network that we taught to copy the potential, which then refined the lowest. All structures are closed shells, so no path by way of radicals, or of the solid's own electrons and holes, was searched.", "structures_and_vibrations": "B3LYP-D4 in PySCF, in a C-PCM continuum of water with SMD's radii (but at least 2 Å for metals), then converged the lowest candidates, followed each saddle downhill to both its ends by relaxations in short steps, and gave the vibrations, by differences of its forces. Its basis is def2-SVP on H to F, and def2-TZVP on heavier atoms without the main groups' f functions, with diffuse functions on N, chalcogens and halogens. Every structure, vibration and energy here is from DFT or beyond. ", "energies": "Final energies are single points by PySCF, in the def2-TZVPD basis with density fitting, in SMD's continuum of water at 25 °C, with SMD18's radii for Br and I and at least 2 Å for each metal. Elements past Kr have def2's scalar-relativistic core potentials, and there is no other relativity, no spin–orbit coupling and no counterpoise correction. The second continuum is C-PCM, with 1.2 times the van der Waals radii (1.32 Å for H, and at least 2.4 Å for metals) and no surface tensions. The values in a vacuum are on the same structures. There most ions with two or more negative charges don't bind their last electrons, which only the basis holds in. CCSD(T) is a composite estimate of its basis limit in a vacuum, with ωB97M-V's solvation energy added: Hartree–Fock in quadruple zeta, MP2's correlation extrapolated from triple and quadruple zeta (both by PySCF), and Psi4's DLPNO-CCSD(T) less its local MP2 in triple zeta, with its normal cut-offs, but for a tight one on pairs and looser ones on triples. The bases are jun-cc-pV(n+d)Z for H, B to F and Al to Cl, cc-pwCVnZ for the d block, and aug-cc-pwCVnZ less its highest diffuse shell for the heavier p block, with core potentials from Cu on. The d block's outer cores and the heavier p block's d shells are correlated, and other cores are frozen. On 14 small reactions of ours, the local approximation was 0.014 eV (0.6% of their mean size) from canonical CCSD(T) on average, and at most 0.04 eV (3%), and bound every complex a little too weakly.", "charges_and_bond_orders": "Charges, Wiberg's bond orders (both in intrinsic atomic orbitals) and frontier levels are ωB97M-V's in SMD. Atoms are numbered by their lines in that point's own structure, and angles are in degrees.", "free_energies": "A free energy adds to each method's energy the zero-point and thermal terms of a rigid rotor and harmonic oscillator, with Grimme's free-rotor entropy for soft modes, at 1 mol/L. Each state is the lowest arrangement that was found for it, with no symmetry number or entropy of conformers, so values are for one bond. Changes of conformer and of hydrogen bonds, the moves of protons away from an intermediate's centre or within the reactants' and products' complexes, and a metal's uptake of water are all taken to be fast.", "barriers_and_rates": "The barrier is the largest rise in free energy along the path, from the separate reactants, their complex, or any intermediate that is reached before that rise's top. B3LYP-D4, with estimated thermal terms, judges which minima off the path are so reached. But where such a minimum seemed deep enough to raise the barrier, and its way in lay within about 30 kJ/mol of that top, ωB97M-V at 25 °C settles it for all methods. Every method's barrier is along the path that is lowest by ωB97M-V, which needn't be its own lowest. Rates are Eyring's, with no tunnelling or recrossing. The continuum is that of pure water at 25 °C at every temperature, which is a rough stand-in for a hot or concentrated bath, and its own entropy is counted in the energy. Bringing molecules together costs a gas's entropy here, so a barrier from the separate reactants probably grows too fast with temperature, by roughly 15 kJ/mol in 100 K, and these rates give no reliable activation energy."}, "known_errors": "These calculations missed their check against measurements, in every method. On 31 measured rates of molecules in water, ωB97M-V's barriers are 13 kJ/mol (17%) off on average, which is over a hundredfold in rate. It orders 49 of 53 clearly different pairs of molecules' rates rightly, but its differences are about as far off as the measured ones are large. Against 19 etch rates of Si, Ge and their compounds, each taken as one site's barrier, it's 27 kJ/mol (30%) off, and orders only 16 of 21 clear pairs rightly, so it doesn't predict selectivities. Its 22 activation energies are 30 kJ/mol (51%) too low on average. No molecule tested an oxidation, fluoride's attack on Si, or any bond of Si or Ge but Si–O, and nothing tested HfO₂, ZrO₂, a low-k film or any III–V compound but AlN. Water's own path also runs in such a bath, so a barrier above water's doesn't mean that this etchant slows the step. In our own tests, three new searches in place of the one, with an earlier and less thorough way of following them up, moved 102 barriers by 4 kJ/mol (6%) on average, 13 of them by over 10, and by at most 26. Converging and vibrating the structures again in a triple-zeta basis on every atom moved 21 smaller cases' barriers by 1.2 kJ/mol (1.4%) on average, and by at most 4. The forces leave out the grid's response. Adding it, on a finer grid, moved 34 structures' free energies by 0.3 kJ/mol on average (0.4% of a typical barrier), and by at most 3.", "separate_reactants": {"about": "The zero of every level is the cluster alone at 1 mol/L, and the etchant together with its waters at 1 mol/L, each in the continuum.", "cluster": {"centre": "Si2", "centre's_charge": 1.97, "centre's_neighbours": [{"atoms": "Si2–C5", "group": "CH₂(Si), which leaves", "length_ang": 1.821, "bond_order": 0.82, "charge": -1.16}, {"atoms": "Si2–O1", "group": "OH", "length_ang": 1.62, "bond_order": 0.81, "charge": -0.9, "hydrogen_bonds_accepted": 0, "angle_from_the_leaving_atom": 112}, {"atoms": "Si2–F3", "group": "F", "length_ang": 1.612, "bond_order": 0.63, "charge": -0.58, "hydrogen_bonds_accepted": 0, "angle_from_the_leaving_atom": 111}, {"atoms": "Si2–F4", "group": "F", "length_ang": 1.612, "bond_order": 0.63, "charge": -0.58, "hydrogen_bonds_accepted": 0, "angle_from_the_leaving_atom": 111}], "highest_filled_eV": -11.476, "lowest_empty_eV": 0.779}, "etchant_with_its_waters": {"molecules": "OH⁻ + 3 H₂O", "highest_filled_eV": -9.85}}, "mechanism": "associative: the centre takes a new group, and the bond breaks afterwards", "lowest_path_found": [{"point": "the reactants' complex", "molecules": "Si₂CH₅OF₂⁻ + 4 H₂O", "free_energy_at_25_C_kJ_per_mol": {"ωB97M-V": -29.6, "PBE0-D3(BJ)": -28.0, "r²SCAN-D4": -31.2, "LC-ωPBE-D3(BJ)": -23.9, "CCSD(T)": -30.7, "ωB97M-V in C-PCM": -32.5}, "energy_without_thermal_terms_by_ωB97M-V_kJ_per_mol": -100.4, "centre": "Si2", "centre's_charge": 1.9, "centre's_neighbours": [{"atoms": "Si2–C5", "group": "CH₂(Si), which leaves", "length_ang": 1.845, "bond_order": 0.76, "charge": -1.16}, {"atoms": "Si2–O1", "group": "O", "length_ang": 1.573, "bond_order": 1.0, "charge": -1.05, "hydrogen_bonds_accepted": 3, "angle_from_the_leaving_atom": 117}, {"atoms": "Si2–F3", "group": "F", "length_ang": 1.631, "bond_order": 0.6, "charge": -0.6, "hydrogen_bonds_accepted": 0, "angle_from_the_leaving_atom": 108}, {"atoms": "Si2–F4", "group": "F", "length_ang": 1.633, "bond_order": 0.59, "charge": -0.6, "hydrogen_bonds_accepted": 0, "angle_from_the_leaving_atom": 107}]}, {"point": "saddle 1", "what": "Between the two ends of its descents, Si2–O10 forms, H11 moves from O7 to O1 and H22 moves from O10 to O7.", "unstable_mode_per_cm": "193i", "that_mode_mostly_changes": ["O7–H22", "Si2–O10", "O10–H22"], "free_energy_at_25_C_kJ_per_mol": {"ωB97M-V": 29.7, "PBE0-D3(BJ)": 31.0, "r²SCAN-D4": 23.3, "LC-ωPBE-D3(BJ)": 34.4, "CCSD(T)": 35.5, "ωB97M-V in C-PCM": 21.8}, "energy_without_thermal_terms_by_ωB97M-V_kJ_per_mol": -42.5, "centre": "Si2", "centre's_charge": 1.89, "centre's_neighbours": [{"atoms": "Si2–C5", "group": "CH₂(Si), which leaves", "length_ang": 1.853, "bond_order": 0.77, "charge": -1.13}, {"atoms": "Si2–O1", "group": "OH", "length_ang": 1.634, "bond_order": 0.81, "charge": -0.94, "hydrogen_bonds_accepted": 0, "angle_from_the_leaving_atom": 123}, {"atoms": "Si2–F3", "group": "F", "length_ang": 1.671, "bond_order": 0.54, "charge": -0.64, "hydrogen_bonds_accepted": 0, "angle_from_the_leaving_atom": 99}, {"atoms": "Si2–F4", "group": "F", "length_ang": 1.639, "bond_order": 0.59, "charge": -0.6, "hydrogen_bonds_accepted": 0, "angle_from_the_leaving_atom": 117}, {"atoms": "Si2–O10", "group": "OH₂", "length_ang": 2.189, "bond_order": 0.26, "charge": -0.76, "hydrogen_bonds_accepted": 1, "angle_from_the_leaving_atom": 86}], "other_changing_bonds": [{"atoms": "O7–H22", "length_ang": 1.396, "bond_order": 0.28}, {"atoms": "O10–H22", "length_ang": 1.08, "bond_order": 0.57}]}, {"point": "intermediate 1", "what": "an adduct", "molecules": "Si₂CH₇O₂F₂⁻ + 3 H₂O", "free_energy_at_25_C_kJ_per_mol": {"ωB97M-V": -38.2, "PBE0-D3(BJ)": -29.4, "r²SCAN-D4": -34.5, "LC-ωPBE-D3(BJ)": -31.3, "CCSD(T)": -36.2, "ωB97M-V in C-PCM": -43.6}, "energy_without_thermal_terms_by_ωB97M-V_kJ_per_mol": -118.0, "centre": "Si2", "centre's_charge": 1.86, "centre's_neighbours": [{"atoms": "Si2–C5", "group": "CH₂(Si), which leaves", "length_ang": 1.876, "bond_order": 0.73, "charge": -1.12}, {"atoms": "Si2–O1", "group": "OH", "length_ang": 1.697, "bond_order": 0.67, "charge": -0.88, "hydrogen_bonds_accepted": 1, "angle_from_the_leaving_atom": 120}, {"atoms": "Si2–F3", "group": "F", "length_ang": 1.741, "bond_order": 0.45, "charge": -0.64, "hydrogen_bonds_accepted": 1, "angle_from_the_leaving_atom": 92}, {"atoms": "Si2–F4", "group": "F", "length_ang": 1.754, "bond_order": 0.46, "charge": -0.67, "hydrogen_bonds_accepted": 0, "angle_from_the_leaving_atom": 92}, {"atoms": "Si2–O7", "group": "OH", "length_ang": 1.69, "bond_order": 0.69, "charge": -0.88, "hydrogen_bonds_accepted": 1, "angle_from_the_leaving_atom": 121}], "imaginary_modes_counted_as_real_per_cm": ["16i"]}, {"point": "saddle 2", "what": "Between the two ends of its descents, Si2–C5 breaks and H11 moves from O1 to C5.", "unstable_mode_per_cm": "388i", "that_mode_mostly_changes": ["C5–H11"], "free_energy_at_25_C_kJ_per_mol": {"ωB97M-V": 89.4, "PBE0-D3(BJ)": 91.2, "r²SCAN-D4": 82.9, "LC-ωPBE-D3(BJ)": 105.7, "CCSD(T)": 92.1, "ωB97M-V in C-PCM": 79.5}, "energy_without_thermal_terms_by_ωB97M-V_kJ_per_mol": 25.0, "centre": "Si2", "centre's_charge": 1.99, "centre's_neighbours": [{"atoms": "Si2–C5", "group": "CH₂(Si), which leaves", "length_ang": 2.71, "bond_order": 0.17, "charge": -1.2}, {"atoms": "Si2–O1", "group": "OH", "length_ang": 1.642, "bond_order": 0.74, "charge": -0.93, "hydrogen_bonds_accepted": 1, "angle_from_the_leaving_atom": 73}, {"atoms": "Si2–F3", "group": "F", "length_ang": 1.637, "bond_order": 0.58, "charge": -0.61, "hydrogen_bonds_accepted": 0, "angle_from_the_leaving_atom": 171}, {"atoms": "Si2–F4", "group": "F", "length_ang": 1.616, "bond_order": 0.61, "charge": -0.59, "hydrogen_bonds_accepted": 0, "angle_from_the_leaving_atom": 82}, {"atoms": "Si2–O7", "group": "OH", "length_ang": 1.617, "bond_order": 0.81, "charge": -0.94, "hydrogen_bonds_accepted": 0, "angle_from_the_leaving_atom": 89}], "other_changing_bonds": [{"atoms": "O1–H11", "length_ang": 1.033, "bond_order": 0.64}, {"atoms": "C5–H11", "length_ang": 1.805, "bond_order": 0.16}]}, {"point": "the products' complex", "molecules": "SiHO₂F₂⁻ + SiCH₆ + 3 H₂O", "free_energy_at_25_C_kJ_per_mol": {"ωB97M-V": -112.9, "PBE0-D3(BJ)": -106.4, "r²SCAN-D4": -117.2, "LC-ωPBE-D3(BJ)": -105.0, "CCSD(T)": -113.5, "ωB97M-V in C-PCM": -115.2}, "energy_without_thermal_terms_by_ωB97M-V_kJ_per_mol": -176.4, "centre": "Si2", "centre's_charge": 1.97, "centre's_neighbours": [{"atoms": "Si2–C5", "group": "CH₃(Si), which leaves", "length_ang": 3.989, "bond_order": 0, "charge": -0.88}, {"atoms": "Si2–O1", "group": "O", "length_ang": 1.566, "bond_order": 1.02, "charge": -1.09, "hydrogen_bonds_accepted": 2}, {"atoms": "Si2–F3", "group": "F", "length_ang": 1.625, "bond_order": 0.59, "charge": -0.6, "hydrogen_bonds_accepted": 0}, {"atoms": "Si2–F4", "group": "F", "length_ang": 1.626, "bond_order": 0.59, "charge": -0.6, "hydrogen_bonds_accepted": 0}, {"atoms": "Si2–O7", "group": "OH", "length_ang": 1.626, "bond_order": 0.77, "charge": -0.95, "hydrogen_bonds_accepted": 0}], "imaginary_modes_counted_as_real_per_cm": ["2i"]}], "barrier": {"at_25_C_kJ_per_mol": {"ωB97M-V": 127.6, "PBE0-D3(BJ)": 120.6, "r²SCAN-D4": 117.4, "LC-ωPBE-D3(BJ)": 137.0, "CCSD(T)": 128.3, "ωB97M-V in C-PCM": 123.1}, "range_over_the_methods_kJ_per_mol": 19.6, "that_range_as_percent_of_ωB97M-V's_barrier": 15, "by_ωB97M-V_it_runs": "from intermediate 1 to saddle 2", "its_parts_by_ωB97M-V_kJ_per_mol": {"energy_in_a_vacuum": 128.0, "the_continuum": 15.1, "zero_point_energy": -13.8, "thermal_enthalpy": 0.7, "minus_T_times_entropy": -2.4}, "the_same_rise_by_the_structures'_B3LYP-D4_kJ_per_mol": 135.2}, "rates": [{"celsius": 25, "barrier_by_ωB97M-V_kJ_per_mol": 127.6, "log10_of_the_rate_per_second_with_1_mol_per_L_of_etchant": {"ωB97M-V": -9.6, "PBE0-D3(BJ)": -8.3, "r²SCAN-D4": -7.8, "LC-ωPBE-D3(BJ)": -11.2, "CCSD(T)": -9.7, "ωB97M-V in C-PCM": -8.8}, "log10_of_the_dilute_rate_constant_from_the_separate_reactants_by_ωB97M-V_L_per_mol_s": -2.9}, {"celsius": 80, "barrier_by_ωB97M-V_kJ_per_mol": 127.4, "log10_of_the_rate_per_second_with_1_mol_per_L_of_etchant": {"ωB97M-V": -6.0, "PBE0-D3(BJ)": -4.9, "r²SCAN-D4": -4.5, "LC-ωPBE-D3(BJ)": -7.4, "CCSD(T)": -6.1, "ωB97M-V in C-PCM": -5.3}}], "net_reaction": {"about": "That bond's reaction with the neutral reagent, between separate molecules in the continuum with no explicit water, each at 1 mol/L but for water, which is pure. Against eight measured equilibria, ωB97M-V's net reactions are 28 kJ/mol (109%) too favourable for the four in which HF replaces a borate's OH, and 6 (47%) off on average for the rest.", "smiles": "O + O[Si](F)(F)C[SiH3] >> C[SiH3] + O[Si](O)(F)F", "free_energy_at_25_C_kJ_per_mol": {"ωB97M-V": -88.8, "PBE0-D3(BJ)": -83.5, "r²SCAN-D4": -93.7, "LC-ωPBE-D3(BJ)": -82.4, "CCSD(T)": -90.6, "ωB97M-V in C-PCM": -95.6}, "energy_without_thermal_terms_by_ωB97M-V_kJ_per_mol": -73.1}, "starts_in_the_search": 8249, "series": ["Si–CH₂SiH₃, with OH or F on the centre, in which what changes is the number of F groups on the centre", "Si(OH)F₂–CH₂SiH₃ with each etchant"], "structures_ang": {"the separate cluster": ["O -2.133 -0.373 -1.530", "Si -1.218 0.187 -0.316", "F -1.182 1.797 -0.374", "F -1.950 -0.107 1.090", "C 0.461 -0.518 -0.341", "Si 1.703 0.136 0.915", "H -3.053 -0.086 -1.651", "H 0.880 -0.361 -1.351", "H 0.367 -1.610 -0.201", "H 1.187 -0.039 2.296", "H 1.958 1.580 0.682", "H 2.980 -0.606 0.781"], "the reactants' complex": ["O -0.108 0.220 -0.826", "Si -1.655 -0.054 -0.894", "F -2.410 1.007 -1.877", "F -1.979 -1.461 -1.655", "C -2.565 -0.092 0.712", "Si -1.822 -1.187 2.042", "O 1.817 -1.602 -0.188", "O 3.411 0.933 -0.342", "O 1.690 1.061 -2.588", "O 1.083 1.617 1.112", "H 1.049 -1.020 -0.415", "H -3.606 -0.412 0.531", "H -2.607 0.937 1.111", "H -0.510 -0.656 2.490", "H -2.721 -1.256 3.224", "H -1.616 -2.571 1.540", "H 2.557 -0.967 -0.167", "H 2.712 1.223 0.286", "H 2.953 0.991 -1.210", "H 0.957 0.727 -1.993", "H 1.829 0.353 -3.235", "H 0.964 1.105 1.926", "H 0.577 1.105 0.419"], "saddle 1": ["O -0.528 -0.276 -2.352", "Si -0.972 -1.216 -1.092", "F -1.268 -2.588 -2.000", "F -2.529 -1.111 -0.590", "C 0.246 -1.936 0.105", "Si -0.463 -2.517 1.736", "O 0.070 2.141 -1.561", "O 1.367 1.184 1.806", "O 2.245 2.860 -0.278", "O -0.835 0.598 0.125", "H -0.283 0.687 -2.174", "H 1.027 -1.193 0.331", "H 0.733 -2.803 -0.373", "H 0.604 -3.097 2.594", "H -1.493 -3.568 1.521", "H -1.096 -1.403 2.486", "H -0.534 2.839 -1.851", "H 1.767 1.806 1.158", "H 0.555 0.887 1.343", "H 1.407 2.660 -0.809", "H 2.188 3.802 -0.059", "H -0.503 1.386 -0.535", "H -1.703 0.858 0.469"], "intermediate 1": ["O -0.037 1.191 0.391", "Si 0.457 -0.383 0.787", "F -0.243 -0.911 -0.716", "F 1.234 0.253 2.225", "C -0.680 -1.485 1.792", "Si -2.278 -0.659 2.291", "O 1.949 -0.952 0.233", "O 0.188 0.106 -3.216", "O 2.858 -0.283 -2.333", "O -0.232 2.556 -1.961", "H 0.231 1.837 1.062", "H -0.175 -1.806 2.719", "H -0.943 -2.389 1.219", "H -3.130 -1.567 3.108", "H -2.028 0.562 3.104", "H -3.077 -0.254 1.104", "H 2.663 -0.796 0.868", "H 0.030 1.042 -2.955", "H -0.030 -0.374 -2.390", "H 2.002 -0.105 -2.780", "H 2.582 -0.533 -1.423", "H -1.141 2.882 -2.031", "H -0.200 2.068 -1.100"], "saddle 2": ["O 1.161 1.057 0.986", "Si 2.026 -0.110 0.221", "F 3.278 -0.273 1.262", "F 2.891 0.359 -1.061", "C -0.036 0.552 -1.409", "Si -0.102 2.158 -2.267", "O 1.536 -1.649 0.148", "O -0.904 -2.545 -0.429", "O -2.263 -1.427 1.651", "O -0.529 0.206 3.012", "H 0.482 1.152 0.213", "H 0.389 -0.221 -2.072", "H -1.041 0.215 -1.094", "H 1.261 2.637 -2.661", "H -0.900 2.288 -3.541", "H -0.668 3.234 -1.390", "H 0.618 -1.908 -0.146", "H -1.236 -2.135 -1.242", "H -1.442 -2.134 0.297", "H -1.647 -0.830 2.146", "H -2.991 -0.854 1.364", "H -0.012 -0.297 3.660", "H 0.130 0.525 2.352"], "the products' complex": ["O 1.175 1.898 -0.021", "Si -0.330 2.303 -0.163", "F -0.566 3.908 -0.059", "F -0.914 2.022 -1.654", "C -0.081 -1.606 -0.920", "Si -1.926 -1.776 -0.684", "O -1.408 1.647 0.863", "O 2.489 0.777 -2.064", "O -0.516 -0.132 2.656", "O 2.017 0.112 1.724", "H 0.290 -0.677 -0.464", "H 0.447 -2.452 -0.450", "H 0.174 -1.590 -1.992", "H -2.664 -0.652 -1.317", "H -2.421 -3.041 -1.291", "H -2.281 -1.804 0.761", "H -1.094 0.975 1.530", "H 2.036 -0.066 -2.213", "H 1.984 1.198 -1.315", "H -0.878 -1.007 2.449", "H 0.436 -0.168 2.375", "H 1.725 0.788 1.038", "H 2.307 -0.658 1.212"]}, "run_times": ["search by a learned potential (OrbMol-v2) plus a model of solvation, 3 runs (11 to 23 atoms): 79 to 1,395 s each on 16 vCPUs (AMD EPYC).", "convergence of saddles, with the descents to their ends, by B3LYP-D4 in C-PCM water, in PySCF, 2 runs (23 atoms): 371 to 627 s each on 8 vCPUs (AMD EPYC, Intel Xeon).", "relaxation of the lowest candidates by B3LYP-D4 in C-PCM water, in PySCF, 3 runs (23 atoms): 232 to 377 s each on 8 vCPUs (AMD EPYC, Intel Xeon).", "vibrations by B3LYP-D4 in C-PCM water, in PySCF, 5 runs (23 atoms): 409 to 562 s each on 16 vCPUs (AMD EPYC).", "relaxation of the lowest candidates by B3LYP-D4 in C-PCM water, in PySCF, 5 runs (3 to 12 atoms): 17 to 158 s each on 4 vCPUs (AMD EPYC, Intel Xeon).", "vibrations by B3LYP-D4 in C-PCM water, in PySCF, 5 runs (3 to 12 atoms): 7 to 220 s each on 4 vCPUs (AMD EPYC, Intel Xeon).", "search by a learned potential (OrbMol-v2) plus a model of solvation, 3 runs (3 to 8 atoms): 10 to 118 s each on 4 vCPUs (AMD EPYC, Intel Xeon).", "def2-TZVPD single points in PySCF, in four functionals in SMD water, and in ωB97M-V also in C-PCM and a vacuum, 10 runs (3 to 23 atoms): 18 to 606 s each on 4 vCPUs (AMD EPYC, Intel Xeon)."]}